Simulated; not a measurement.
{"formula": "ZrNbSn", "space_group": "I4/mmm", "property": "electric field gradients and quadrupole couplings", "method": {"name": "r²SCAN", "program": "dft", "known_error": "In our tests on 74 crystals, 83 quadrupole couplings of various elements lay typically 10% from the measured ones, and within 25% four times in five, though small ones can be far off."}, "notes": ["The gradients are for atoms at rest. Vzz is the tensor's principal value of largest size. A coupling is the size of eQVzz/h, for the isotope's tabulated quadrupole moment Q (Stone, IAEA, INDC(NDS)-0833, 2021).", "Spin–orbit coupling is left out, which can move the gradients at and beside Sn. In our tests it moved some heavy elements' by next to nothing, and Bi's in Bi₂Se₃ by over half."], "caution": "Some of these results are doubtful; see the notes after them.", "values": {"sites": {"Zr": {"Vzz_1e21_V_per_m2": -5.73, "asymmetry": 0.0, "isotope": "91Zr", "quadrupole_coupling_size_MHz": 24.4, "highest_NQR_line_MHz": 7.32}, "Nb": {"Vzz_1e21_V_per_m2": -2.93, "asymmetry": 0.53, "Vzz_axis": "at right angles to c", "isotope": "93Nb", "quadrupole_coupling_size_MHz": 22.6, "highest_NQR_line_MHz": 3.68}, "Sn": {"Vzz_1e21_V_per_m2": -3.22, "asymmetry": 0.0}}}, "structure": {"cell": {"a": 4.051, "c": 15.545}, "sites": [["Zr", "4e", 0, 0, 0.1725], ["Nb", "4c", 0, 0.5, 0], ["Sn", "4e", 0, 0, 0.3631]], "relaxed_in": "r²SCAN", "starting_structure": "a calculated one from the Alexandria database"}, "ground_state": {"method": "r²SCAN", "program": "dft", "energy_above_hull_meV_per_atom": 0, "magnetic_order": "none"}, "notes_on_the_results": {"notes": ["By Löwdin's projections, Nb's d orbitals hold 4.36 electrons, and dxy + dx²−y² − (dxz + dyz)/2 − dz² is −0.11, with z along the axis of Vzz. These counts move charge from anions to cations, so they compare only between sites with like neighbours, and to about 0.03 electron. A positive imbalance makes Vzz more positive, but uneven p orbitals, which aren't counted, often outweigh it.", "At Zr and Sn, a coarser mesh of k-points may change the gradient by up to a quarter, or by 0.04 × 10²¹ V/m² where it is small."]}, "run_times": {"this_property": ["r²SCAN single point with electric field gradients (6 atoms, 3,087 k-points): 12 s on 16 vCPUs (AMD EPYC).", "r²SCAN single point with electric field gradients (6 atoms, 1,600 k-points): 20 s on 4 vCPUs (AMD EPYC).", "r²SCAN single point (6 atoms, 800 k-points): 17 s on 4 vCPUs (AMD EPYC).", "Together these used 5.7 vCPU-minutes."]}}